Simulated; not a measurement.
{"formula": "Li8PbSn2", "space_group": "R-3m", "property": "electric field gradients and quadrupole couplings", "method": {"name": "r²SCAN", "program": "dft", "known_error": "In our tests on 74 crystals, 83 quadrupole couplings of various elements lay typically 10% from the measured ones, and within 25% four times in five, though small ones can be far off."}, "notes": ["The gradients are for atoms at rest. Vzz is the tensor's principal value of largest size. A coupling is the size of eQVzz/h, for the isotope's tabulated quadrupole moment Q (Stone, IAEA, INDC(NDS)-0833, 2021). A site's number counts its element's sites in the structure's order.", "Spin–orbit coupling is left out, which can move the gradients at and beside Pb and Sn. In our tests it moved some heavy elements' by next to nothing, and Bi's in Bi₂Se₃ by over half.", "We haven't compared a gradient at Pb with measurement, so the known error doesn't cover it."], "caution": "Some of these results are doubtful; see the notes after them.", "values": {"sites": {"Li1": {"Vzz_1e21_V_per_m2": -0.06, "asymmetry": 0.0, "Vzz_axis": "along c (along its bonds to Li and Pb)", "isotope": "7Li", "quadrupole_coupling_size_MHz": 0.056, "highest_NQR_line_MHz": 0.028}, "Li2": {"Vzz_1e21_V_per_m2": 0.0}, "Li3": {"Vzz_1e21_V_per_m2": -0.03}, "Li4": {"Vzz_1e21_V_per_m2": 0.04, "asymmetry": 0.0, "Vzz_axis": "along c (along its bonds to Li and Sn)", "isotope": "7Li", "quadrupole_coupling_size_MHz": 0.042, "highest_NQR_line_MHz": 0.021}, "Pb": {"Vzz_1e21_V_per_m2": -24.4, "asymmetry": 0.0}, "Sn": {"Vzz_1e21_V_per_m2": 6.62, "asymmetry": 0.0}}}, "structure": {"cell": {"a": 4.685, "c": 31.629}, "sites": [["Li", "6c", 0, 0, 0.089], ["Li", "6c", 0, 0, 0.1778], ["Li", "6c", 0, 0, 0.2712], ["Li", "6c", 0, 0, 0.3635], ["Pb", "3a", 0, 0, 0], ["Sn", "6c", 0, 0, 0.4546]], "relaxed_in": "r²SCAN", "starting_structure": "a calculated one from the Open Quantum Materials Database"}, "ground_state": {"method": "r²SCAN", "program": "dft", "energy_above_hull_meV_per_atom": 0, "magnetic_order": "none"}, "notes_on_the_results": {"notes": ["At Li2, Vzz is under 0.005 in size, and is counted as zero.", "At Pb and Sn, a coarser mesh of k-points may change the gradient by up to a quarter, or by 0.04 × 10²¹ V/m² where it is small.", "At Li3 the asymmetry comes out as 0.00, with Vzz along c (towards a neighbouring Li), and 7Li's coupling and highest NQR line as 0.028 and 0.014 MHz. Only Vzz is given as a value, and it shows only that the gradient is near zero, since in a metal so small a one may be mostly the k-mesh's noise."]}, "run_times": {"this_property": ["r²SCAN single point with electric field gradients (11 atoms, 968 k-points): 10 s on 16 vCPUs (Intel Xeon).", "r²SCAN single point with electric field gradients (11 atoms, 512 k-points): 16 s on 4 vCPUs (Intel Xeon).", "Together these used 3.7 vCPU-minutes."]}}